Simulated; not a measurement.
{"formula": "Rb2ZrF6", "space_group": "P-3m1", "property": "the electronic and static permittivities, Born charges and optical vibrations at Γ", "method": {"name": "the dielectric response, starting from the crystal as relaxed in HSE06", "program": "our DFT code", "run_in": "HSE06", "as_run": ["Our DFT code calculated the response to a field and the vibrations at Γ by perturbation theory in HSE06, for the relaxed crystal."], "by_quantity": ["birefringence: HSE06, of the electrons alone, at long wavelengths; in size", "refractive index: HSE06, of the electrons alone, at long wavelengths"], "in_general": "Perturbation theory gives the electronic permittivity and, except in most magnets, the Born charges. Where it can't take the ground state's functional, another stands in. Harmonic vibrations give the ions' part. Against measurements, r²SCAN's electronic permittivity was typically 5% off (HSE06's 2%), at worst 31% high or 66% low, and the top frequency 3%. Across 120 crystals, r²SCAN's static permittivity was typically 4% off below 20, and 21% above. Our DFT code gives the electrons' response and force constants. A repeat uses VASP. Our own scripts take slopes where runs give only forces or Berry phases, impose symmetry and sum rules, find the modes, and apply Gonze and Lee's formulas."}, "notes": ["Our DFT code calculated the response to a field and the vibrations at Γ by perturbation theory in HSE06, for the relaxed crystal."], "caution": "Some of these results are doubtful; see the notes after them.", "structure": {"cell": {"a": 6.211, "c": 4.875}, "sites": [["Rb", "2d", "1/3", "2/3", 0.3132], ["Zr", "1a", 0, 0, 0], ["F", "6i", 0.1564, 0.8436, 0.7742]], "relaxed_in": "HSE06", "starting_structure": "a measured one from the Crystallography Open Database"}, "values": {"electronic_permittivity": 2.04, "static_permittivity": 9.9, "refractive_index": 1.429, "birefringence": 0.015, "lowest_optical_vibration_at_Γ_in_cm⁻¹": -18, "highest_vibration_at_Γ_without_the_longitudinal_shift_in_cm⁻¹": 579, "highest_vibration_at_Γ_with_the_longitudinal_shift_in_cm⁻¹": 579}, "notes_on_the_results": {"notes": ["Electronic permittivity ε∞, with the ions held: 2.06 in the plane of a and b and 2.02 along c, with a mean of 2.04. Well below the gap and above the vibrations, the mean gives a refractive index of 1.429, and the birefringence is 0.015, with the lower index for a field along c.", "Born charges in e, as means over directions: Rb +1.26, Zr +4.33, F −1.14 (principal values −1.84, −0.82 and −0.77).", "Static permittivity, with the ions free and the cell held: 9.84 in the plane of a and b and 9.97 along c, with a mean of 9.88. Of the 7.84 that the ions add to the mean, 4.38 comes from the vibration at 71 cm⁻¹ (kinetic energy 53% Rb, 35% F and 12% Zr) and 2.04 from that at 65 cm⁻¹ (54% Rb, 30% F and 16% Zr). No mean frequency of the polar vibrations is given, since the lowest vibration came out imaginary.", "Optical vibrations at Γ, without the longitudinal shift, in cm⁻¹: 18i, 60, 64 (×2), 65*, 71* (×2), 74 (×2), 137* (×2), 142, 172*, 218* (×2), 230 (×2), 247, 458 (×2), 484*, 494* (×2), 579. Those marked * are infrared-active. The lowest one's kinetic energy is 100% F, and the highest one's 100% F. With the field that a long polar wave brings, the polar vibrations reach 578 cm⁻¹ at most, so the highest frequency is still the 579 of one that isn't polar.", "The lowest frequency is too near zero to tell whether the crystal would distort, since for such a vibration a real one under 29 cm⁻¹ can't be told from an imaginary one."], "on_the_method": {"caveats": ["No mean frequency of the polar vibrations is given, since the lowest vibration came out imaginary.", "The lowest frequency is too near zero to tell whether the crystal would distort, since for such a vibration a real one under 29 cm⁻¹ can't be told from an imaginary one."]}}, "run_times": {"this_calculation": ["Our DFT code, HSE06 DFPT Γ-point phonons with their ground state (9 atoms, 80 k-points): 3.1 min on 32 vCPUs (AMD EPYC).", "Our DFT code, HSE06 single point (9 atoms, 18 k-points): 17 s on 16 vCPUs (AMD EPYC).", "Our DFT code, HSE06 DFPT permittivity and Born charges with their ground state (9 atoms, 18 k-points, 32-point k-mesh for the field's response in a reduced basis, 3×3×3 k-mesh for the exact exchange in that response): 7.5 min on 32 vCPUs (AMD EPYC).", "Together these used 5.7 vCPU-hours."]}}